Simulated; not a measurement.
{"formula": "NaAg2ZnF6", "space_group": "P2_1/c", "property": "plasma frequency and Fermi velocity", "method": {"name": "r²SCAN", "program": "The DFT code and BoltzTraP2 26.3.1", "known_error": "In our tests on 28 metals, its plasma frequencies missed the measured ones by 13% in the median and were mostly too high, most of all in the magnets Fe and FeSn, at 1.7 and 2.6 times the measured."}, "notes": ["BoltzTraP2 interpolated the bands from 4440 irreducible k-points. The sums over the Fermi surface are at 300 K, without spin–orbit coupling. The plasma frequency is Drude's, unscreened. All electrons are taken to have one mean free path λ, which isn't calculated. Correlations that make electrons heavier are left out.", "These are the figures of the magnetic order that is given, and can change much with that order.", "The remaining notes are on the crystal's structure and ground state.", "Without a U, r²SCAN can turn an insulating oxide or halide with moments into a metal.", "r²SCAN can give a metal moments that are too large, or that the real one lacks, and can choose the wrong order."], "caution": "Some of these results are doubtful; see the notes after them.", "values": {"plasma_frequency_eV": 0.71, "rms_fermi_velocity_1e5_m_per_s": 1.25, "resistivity_times_mean_free_path_1e-16_ohm_m2": 131, "lowest_plasma_frequency_eV": 0.2, "highest_plasma_frequency_eV": 1.14, "resistivity_times_mean_free_path_along_best_axis_1e-16_ohm_m2": 51.7, "resistivity_times_mean_free_path_along_worst_axis_1e-16_ohm_m2": null, "spin_polarisation_of_current_percent": -100}, "structure": {"cell": {"a": 5.466, "b": 5.842, "c": 9.684, "beta": 123.4}, "sites": [["Na", "2a", 0, 0, 0], ["Ag", "4e", 0.2086, 0.0776, 0.7313], ["Zn", "2d", 0.5, 0, 0.5], ["F", "4e", 0.1503, 0.1881, 0.4381], ["F", "4e", 0.2326, 0.7245, 0.4115], ["F", "4e", 0.4172, 0.0801, 0.2655]], "relaxed_in": "r²SCAN", "starting_structure": "a calculated one from the Alexandria database"}, "ground_state": {"method": "r²SCAN", "program": "dft", "energy_above_hull_meV_per_atom": 28, "magnetic_order": "ferromagnetic", "kind_of_order_is_decided_in_this_method": false}, "notes_on_the_results": {"notes": ["The plasma frequency is 1.14 eV along b, 0.39 at 16° from the normal to the bc plane and 0.20 at 16° from c, with a root mean square of 0.71.", "The resistivity times λ is 51.7 × 10⁻¹⁶ Ω m² along b, 369 at 14° from the normal to the bc plane and 1300 at 14° from c, with a harmonic mean of 131. A product of over 999 isn't given as a value, since it is only rough, and the k-mesh's noise can make it far too low.", "The mean plasma frequency is 0.00 eV for the majority spin and 0.71 eV for the minority spin, which add in squares. In these sums the two spins have 0.00 and 0.16 states per eV and atom. With one relaxation time, the current's spin polarisation is 100%, in favour of the minority spin.", "A plasma frequency under 0.2 eV may be mostly the k-mesh's noise.", "In this method it has few carriers, whose number rests on a slight overlap of the bands, so these figures are only rough.", "The remaining notes are on the crystal's structure and ground state.", "The magnetic order is undecided, since the lowest states are too close to rank with confidence."]}, "run_times": {"this_property": ["r²SCAN single point with band energies, 25 runs (20 atoms, 360 k-points, spin-polarised): from 41 s (bands at 90 k-points) to 86 s (bands at 329 k-points) on 16 vCPUs (Intel Xeon), summing to 25 min.", "BoltzTraP2, band interpolation and Boltzmann transport, 4 runs (20 atoms, 6 bands): from 4 s (90 irreducible k-points) to 15 s (1,644 irreducible k-points) on 4 vCPUs (Intel Xeon), summing to 28 s.", "BoltzTraP2, band interpolation and Boltzmann transport (20 atoms, 6 bands, 4,440 irreducible k-points): 39 s on 32 vCPUs (Intel Xeon).", "Together these used 7.1 vCPU-hours."]}}